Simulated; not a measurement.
{"formula": "Na4U3NpN8", "space_group": "R-3m", "property": "refractive index and optical absorption", "method": {"name": "r²SCAN by independent particles, moved to HSE06's gap, without excitons, local fields, phonons or spin–orbit coupling", "program": "dft", "known_error": "In our test on PbTe, whose gap spin–orbit coupling nearly closes, this method falsely made it a solar cell of 28% efficiency."}, "notes": ["Spin–orbit coupling, which is left out, splits a partly filled f shell, and may change the gap and this spectrum markedly.", "The onsets share the error of HSE06's gap. We have no test on such magnets, and in our tests on four magnetic dioxides of actinides HSE06 missed the measured gap by 0.3 eV on average.", "Coordinates of k are in the reciprocal axes of the conventional cell.", "The remaining notes are on the crystal's structure and ground state.", "A partly filled 5f shell has several states in r²SCAN, and a calculation can end in one that is up to 0.1 eV per atom above the lowest, with another gap and another ranking of the magnetic orders. In our tests against measurement, r²SCAN bound U₂N₃ too strongly, by 0.12 to 0.15 eV per atom, though it had UN's formation energy right.", "The ground state's moments on uranium and neptunium are the spins alone, without the orbital moments that spin–orbit coupling brings. The real moments on uranium and neptunium, and their order, may be quite different, or they may vanish.", "r²SCAN puts the filled 5f levels of uranium and neptunium too high and the empty ones too low, so the real gap may be much wider than r²SCAN's.", "The ground state's two gaps alone don't show whether spin–orbit coupling has inverted the bands.", "With spin–orbit coupling a gap in r²SCAN is usually too narrow, unless the bands are inverted, so it needn't be nearer the real one than the gap without.", "r²SCAN can choose the wrong magnetic order, or give one to a crystal that really has none."], "caution": "Some of these results are doubtful; see the notes after them.", "structure": {"cell": {"a": 7.035, "c": 16.824}, "sites": [["Na", "3a", 0, 0, 0], ["Na", "9e", 0.5, 0, 0], ["U", "9d", 0.5, 0, 0.5], ["Np", "3b", 0, 0, 0.5], ["N", "6c", 0, 0, 0.2288], ["N", "18h", 0.1604, 0.8396, 0.1059]], "relaxed_in": "r²SCAN", "starting_structure": "a calculated one from the Alexandria database"}, "values": {"refractive_index_at_long_wavelengths": 2.51, "electronic_permittivity": 6.29, "refractive_index_at_589_nm": 2.89, "refractive_index_at_589_nm_by_polarisation": {"across c": 3.14, "along c": 2.32}, "birefringence_at_long_wavelengths": 0.525, "birefringence_at_589_nm": 0.829, "abbe_number": null, "onset_of_direct_absorption_at_1_per_μm_eV": 2.12, "onset_above_band_gap_eV": 0.04, "onset_of_direct_absorption_at_10_per_μm_eV": 2.39, "direct_absorption_at_589_nm_per_μm": 0.57, "efficiency_of_an_ideal_solar_cell_0.5_μm_thick_by_direct_absorption_percent": 19.8}, "ground_state": {"method": "r²SCAN", "program": "dft", "energy_above_hull_meV_per_atom": 7, "magnetic_order": "ferromagnetic", "kind_of_order_is_decided_in_this_method": false}, "notes_on_the_results": {"notes": ["Spin–orbit coupling takes much of r²SCAN's gap, so this spectrum, which lacks it, may be far from the real one.", "Every transition is moved up by 1.76 eV, which makes the least direct gap 2.10 eV, as in HSE06. The band gap in HSE06 is 2.08 eV, and without phonons nothing is absorbed between the two. The calculated cell is nearly 4 copies of a smaller one, whose bands it folds together, so the least direct gap here may be an indirect gap of that smaller cell.", "The transition across r²SCAN's least direct gap, at the zone-boundary point k = (0, 0.5, 1) in this cell's folded zone, is forbidden or nearly so: its Kane energy 2|p|²/m is under 0.01 eV. The first transition at that point whose mean Kane energy is 1 eV or more lies 2.90 eV higher.", "Some polarisation reaches 1 per μm at 2.10 eV, and at 2.22 eV all of them do, a spread of 0.12 eV. By axis, it is first reached at 2.11 eV across c and 2.22 eV along c.", "Up to 9 eV, the mean ε₂, smoothed by 0.1 eV, has peaks of 2.0 at 2.4 eV, 2.5 at 3.1 eV, 7.2 at 5.2 eV and 7.2 at 5.9 eV.", "Light of 589 nm lies above the direct gap, so the index there is the real part of a complex one, which we haven't tested and which can change fast with the wavelength. The mean index doesn't rise from 656 nm to 486, where it is 2.71 and 2.57, so it has no Abbe number.", "Sunlight (AM1.5G) offers 12.8 mA/cm² above the band gap of 2.08 eV, of which a film 500 nm thick on a mirror, with no reflection at its front, absorbs 12.1. With only the radiative loss of a perfect absorber with that gap, a film's efficiency would be 19.8%. That is as uncertain as the absorption near the edge.", "The shift exceeds the gap that it corrects, so the strength of the absorption near the edge is uncertain. Where that absorption is strong, the index is uncertain too, even at long wavelengths. In a magnet one shift for all transitions is crude, and those within an ion's own shell, which colour many such crystals, are missing. Its magnetic order, with its orbitals, has less symmetry than the given structure, and so adds to any difference between polarisations. Domains, or warmth, would average that part out. With uranium and Np, spin–orbit coupling could lower the edge by anything from almost nothing to about 1.2 eV, and no value from this spectrum is corrected for that. If p, d or f levels of uranium and Np form a band edge, spin–orbit coupling mixes them, which can brighten a weak or forbidden transition, though not one that parity forbids, and can shrink the spread between polarisations. r²SCAN misplaces the f levels of uranium and Np, so the transitions from or to them are unreliable.", "The order of its spins splits polarisations that the given structure makes alike, so the spread of the onsets is unsure, and the birefringence may owe something to that order.", "The remaining notes are on the crystal's structure and ground state.", "A distortion to a lower symmetry strains the crystal by up to 0.3% and shifts atoms by up to 0.06 Å, which is averaged out in the structure that is given."]}, "run_times": {"this_property": ["HSE06 single point with band energies, 2 runs (16 atoms, 3×3×3 k-mesh, bands at 5 k-points, spin-polarised): 7.0 to 22 min each on 16 vCPUs.", "PBEsol+U single point, 2 runs (16 atoms, 12 k-points, spin-polarised): 23 to 91 s each on 4 vCPUs (AMD EPYC).", "PBEsol+U search for the lowest filling of the orbitals (16 atoms, 12 k-points, spin-polarised, light settings): 2.8 min on 4 vCPUs (AMD EPYC).", "r²SCAN single point with independent-particle optics, 2 runs (16 atoms, 168 k-points, spin-polarised): 1.9 min (1 k-point for the optics, 67 empty bands) and 17 min (99 empty bands, k·p interpolation between the k-points) on 16 vCPUs.", "Together these used 13 vCPU-hours."]}}